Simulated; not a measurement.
{"material": "amorphous SiO₂/largely crystalline HfO₂ with an oxide layer of Bi", "family": "dipole layers between amorphous silica and largely crystalline hafnia", "design": {"dopant": "Bi", "codopant": null, "share": 50}, "added_cations_1e14_per_cm2": {"Bi": 7.26}, "method": "Learned potentials made this structure. NEP89 quenched the two films, and PET-MAD relaxed them, and then, with every mass set to 25 u, melted the middle of the stack at 5000 K, held it at 3200 K for 4.5 ps, cooled it to 1400 K in 9 ps and then to 100 K, and relaxed it. r²SCAN at 500 eV (PAW, Γ point, dipole correction) then relaxed it for up to 12 steps, towards 0.12 eV/Å. Atoms tagged 0 stayed where the potentials put them, and those tagged 2 moved as one body. The undoped stacks' and crystalline oxides' values were calculated beforehand in the DFT code, with the same PAW files. A threshold shift is the vacuum step of a blank, which is the same stack with a layer of HfO₂, less this stack's.", "check_against_measurements": "This method missed its check: for six elements, differences between mean shifts were 0.32 V off, where 0.25 was allowed and predicting no change gives 0.44. That supports a large change's direction, and not its size. The other quantities are unchecked. No measured shift was compared for Bi.", "limits": "There is no silicon channel, gate metal or fixed charge, and the layer was put at the interface by hand. The potentials have no explicit long-range electrostatics. PET-MAD's energies favour large dipoles more than r²SCAN's do, so it probably exaggerates differences between layers. The slab's free faces can set its gap. The melt's height is fixed by an assumed volume for each oxide, which the added thickness mostly repeats.", "note": "This is one small glass. Its step scatters from glass to glass by 0.6 to 1.2 V, depending on the layer, so only the mean of many is a prediction. A state's shares are as the DFT code divides it among the atoms, and another division would give other shares.", "zero_of_the_shifts": "The blank only adds HfO₂ to HfO₂, which should shift nothing, yet its vacuum step lies 0.26 ± 0.05 V from that of the stack with no layer, for an unknown cause. So the zero of these shifts is unsure by about that much, and those from the blank were mostly more negative than the measured ones.", "threshold_shift_of_all_cells_V": {"mean": -0.673, "standard_error": 0.064, "cells": 128, "mean_from_the_stack_with_no_layer": -0.408}, "r2SCAN": {"vacuum_step_hafnia_less_silica_eV": -1.288, "slab_gap_eV": 3.159, "highest_filled_state_shares": {"Si": 0.01, "O": 0.79, "Hf": 0.02, "Bi": 0.19}, "lowest_empty_state_shares": {"Si": 0.01, "O": 0.43, "Hf": 0.07, "Bi": 0.5}, "threshold_shift_V": 0.436, "largest_force_left_eV_per_angstrom": 0.714, "dopants": {"Bi": {"effective_coordination_number": 3.65, "oxygen_bond_angstrom": 2.183, "share_of_its_oxygens_on_Si": 0.38, "share_of_its_oxygens_on_Hf": 0.62}}, "Si_O_Si_bridges": 43, "oxygens_on_one_Si": 10, "O_O_bonds": 0}, "structure_from_the_learned_potentials": {"cell_angstrom": [10.5, 10.5, 30.0], "elements": "Si O Si O O O O O O Si O O O O Si Si O Si O Si O O O O Si O Si Si O O Si O O Si Si Si O O O Si O Si O O O Si Si Si Si O O O O O O O O O O O Si Si O O Si O O Si O O O O O O O Hf Hf O O Hf O O O Hf O O Hf O Hf O O Hf O Hf O O Hf Hf O O Hf O O Hf O O O O Hf Hf Hf O O O O O Hf O Hf O O O O O O O O Hf Hf O O O Hf Hf Hf O O O O O O Hf Hf O O Bi O O O O Bi O Bi Bi O Bi Bi O O O O Bi Bi O", "tags": "00010100001101010001111001111001111101100101001000011001000111011110001111212111112121212121211111221211212122221112212222211211122122121222122211111111111111111111", "positions_angstrom": [[9.522, 5.212, 6.579], [1.116, 10.161, 7.789], [8.882, 2.516, 6.572], [2.191, 9.82, 11.816], [2.77, 6.05, 5.746], [5.02, 7.874, 15.12], [8.828, 3.955, 5.795], [6.67, 3.954, 9.145], [2.35, 8.626, 5.864], [1.227, 9.735, 6.2], [10.414, 5.559, 12.2], [3.243, 5.96, 14.392], [7.623, 1.512, 6.305], [4.102, 8.247, 10.244], [9.323, 7.994, 6.519], [3.394, 4.484, 9.313], [2.025, 3.406, 5.484], [4.542, 7.228, 9.03], [2.175, 1.933, 7.535], [2.076, 0.983, 11.573], [7.072, 10.05, 10.901], [0.315, 1.674, 9.128], [0.622, 1.851, 11.589], [5.944, 7.46, 8.211], [6.15, 8.318, 6.831], [4.666, 10.318, 11.654], [7.125, 5.855, 13.316], [9.982, 7.822, 9.639], [2.595, 0.902, 9.994], [8.635, 5.38, 7.946], [1.447, 2.0, 6.077], [9.536, 9.303, 10.14], [6.078, 2.017, 11.018], [8.666, 5.118, 15.71], [4.382, 7.003, 13.916], [10.024, 2.28, 10.372], [1.71, 0.561, 5.357], [4.241, 3.158, 9.62], [3.741, 8.053, 12.828], [3.375, 7.465, 6.315], [9.518, 6.581, 5.736], [6.107, 0.567, 11.754], [7.717, 8.217, 6.411], [4.395, 5.748, 9.644], [3.365, 7.484, 7.94], [2.111, 4.739, 6.46], [8.936, 6.076, 11.823], [8.258, 4.146, 8.922], [6.875, 0.624, 7.471], [3.033, 4.495, 7.756], [9.944, 7.774, 8.025], [7.334, 5.185, 14.78], [9.344, 3.808, 10.227], [5.924, 9.937, 6.923], [8.842, 2.826, 8.17], [8.759, 1.31, 10.602], [4.935, 7.755, 5.86], [0.576, 4.932, 6.959], [10.242, 9.147, 5.83], [0.972, 7.47, 10.121], [8.361, 10.385, 9.954], [5.758, 2.662, 9.583], [5.98, 1.523, 8.463], [8.261, 7.033, 13.028], [3.658, 9.079, 11.571], [8.924, 6.782, 10.363], [8.818, 6.492, 16.597], [1.67, 0.915, 8.687], [10.326, 1.927, 6.2], [8.086, 10.448, 8.316], [2.082, 4.564, 10.244], [7.724, 4.956, 12.063], [4.798, 5.574, 17.113], [2.905, 1.731, 12.742], [1.461, 4.73, 24.639], [3.209, 2.63, 20.519], [8.466, 6.175, 23.109], [0.056, 1.437, 18.832], [3.252, 6.597, 19.041], [10.194, 7.924, 20.519], [4.651, 2.618, 15.287], [1.436, 1.206, 20.996], [6.709, 2.34, 22.633], [10.259, 2.667, 20.48], [1.454, 2.287, 24.576], [6.377, 6.747, 18.861], [3.209, 3.583, 24.215], [1.457, 9.016, 20.807], [6.711, 3.59, 24.219], [10.386, 3.956, 18.737], [4.964, 9.981, 24.635], [4.891, 5.218, 19.321], [10.208, 7.582, 22.618], [3.208, 7.898, 20.544], [8.48, 3.701, 20.571], [3.133, 9.273, 18.858], [8.448, 0.002, 19.19], [4.899, 0.027, 19.179], [6.714, 10.31, 22.822], [8.466, 9.987, 24.633], [6.657, 2.702, 20.544], [3.214, 5.054, 22.823], [4.905, 3.762, 20.822], [6.722, 7.932, 20.505], [10.21, 10.309, 22.812], [6.491, 4.009, 18.896], [3.208, 2.332, 22.627], [10.242, 9.408, 18.911], [4.964, 0.924, 23.113], [10.214, 8.836, 24.201], [1.461, 0.921, 23.101], [10.202, 2.336, 22.622], [8.523, 0.983, 17.344], [1.262, 2.841, 16.134], [8.463, 6.523, 20.889], [8.462, 2.294, 24.585], [4.964, 6.172, 23.112], [4.95, 1.213, 20.951], [3.215, 8.835, 24.206], [6.724, 7.588, 22.627], [3.217, 7.581, 22.623], [3.216, 10.306, 22.815], [4.958, 4.733, 24.643], [3.161, 1.269, 19.04], [6.576, 1.41, 19.014], [1.463, 7.539, 24.571], [6.763, 9.377, 18.943], [9.966, 2.474, 17.044], [1.512, 10.476, 19.386], [8.473, 7.544, 24.584], [6.713, 5.06, 22.83], [3.219, 4.03, 18.886], [8.462, 0.928, 23.107], [1.463, 6.167, 23.105], [1.543, 5.228, 19.218], [4.956, 2.29, 24.589], [8.536, 1.204, 20.839], [4.969, 7.54, 24.582], [8.463, 4.738, 24.64], [10.212, 5.054, 22.819], [4.974, 6.46, 20.999], [6.719, 8.837, 24.211], [10.209, 3.584, 24.211], [1.464, 9.981, 24.626], [9.496, 2.096, 15.079], [0.296, 7.217, 16.781], [4.94, 9.001, 20.639], [5.582, 6.225, 13.121], [5.186, 0.248, 17.109], [6.198, 0.84, 13.349], [4.25, 0.862, 14.276], [1.561, 5.617, 17.1], [3.281, 4.419, 16.025], [0.437, 3.184, 14.158], [10.055, 5.0, 14.907], [8.37, 5.233, 18.956], [4.975, 7.685, 17.225], [1.471, 3.755, 20.733], [8.496, 3.922, 16.818], [0.01, 6.772, 18.838], [1.442, 6.445, 20.938], [6.482, 1.883, 16.829], [1.779, 6.182, 11.537], [8.487, 9.014, 20.718]]}, "structure_after_r2SCAN": {"cell_angstrom": [10.5, 10.5, 30.0], "elements": "Si O Si O O O O O O Si O O O O Si Si O Si O Si O O O O Si O Si Si O O Si O O Si Si Si O O O Si O Si O O O Si Si Si Si O O O O O O O O O O O Si Si O O Si O O Si O O O O O O O Hf Hf O O Hf O O O Hf O O Hf O Hf O O Hf O Hf O O Hf Hf O O Hf O O Hf O O O O Hf Hf Hf O O O O O Hf O Hf O O O O O O O O Hf Hf O O O Hf Hf Hf O O O O O O Hf Hf O O Bi O O O O Bi O Bi Bi O Bi Bi O O O O Bi Bi O", "tags": "00010100001101010001111001111001111101100101001000011001000111011110001111212111112121212121211111221211212122221112212222211211122122121222122211111111111111111111", "positions_angstrom": [[9.522, 5.212, 6.579], [1.116, 10.161, 7.789], [8.882, 2.516, 6.572], [2.233, 9.834, 11.814], [2.77, 6.05, 5.746], [4.265, 8.22, 15.22], [8.828, 3.955, 5.795], [6.67, 3.954, 9.145], [2.35, 8.626, 5.864], [1.227, 9.735, 6.2], [10.396, 5.478, 12.084], [3.449, 5.839, 14.267], [7.623, 1.512, 6.305], [4.145, 8.324, 10.182], [9.323, 7.994, 6.519], [3.39, 4.48, 9.312], [2.025, 3.406, 5.484], [4.542, 7.228, 9.03], [2.175, 1.933, 7.535], [2.113, 0.998, 11.582], [7.09, 10.019, 10.859], [0.317, 1.673, 9.144], [0.661, 1.886, 11.598], [5.944, 7.46, 8.211], [6.15, 8.318, 6.831], [4.725, 10.286, 11.758], [7.368, 6.179, 13.468], [10.012, 7.842, 9.626], [2.609, 0.91, 9.99], [8.635, 5.38, 7.946], [1.447, 2.0, 6.077], [9.581, 9.321, 10.131], [6.074, 1.986, 11.011], [9.336, 5.522, 15.603], [4.329, 7.149, 13.991], [10.034, 2.286, 10.395], [1.71, 0.561, 5.357], [4.249, 3.167, 9.627], [3.743, 7.926, 12.668], [3.375, 7.465, 6.315], [9.518, 6.581, 5.736], [6.17, 0.539, 11.749], [7.717, 8.217, 6.411], [4.364, 5.766, 9.673], [3.365, 7.484, 7.94], [2.111, 4.739, 6.46], [8.965, 6.149, 11.779], [8.258, 4.146, 8.922], [6.875, 0.624, 7.471], [3.033, 4.495, 7.756], [9.944, 7.774, 8.025], [7.893, 5.485, 14.844], [9.304, 3.797, 10.242], [5.924, 9.937, 6.923], [8.842, 2.826, 8.17], [8.782, 1.295, 10.623], [4.935, 7.755, 5.86], [0.576, 4.932, 6.959], [10.242, 9.147, 5.83], [0.997, 7.486, 10.122], [8.39, 10.383, 9.943], [5.76, 2.658, 9.585], [5.98, 1.523, 8.463], [8.522, 7.246, 12.962], [3.689, 9.093, 11.542], [8.938, 6.798, 10.303], [9.543, 6.944, 16.39], [1.67, 0.915, 8.687], [10.326, 1.927, 6.2], [8.086, 10.448, 8.316], [2.075, 4.546, 10.236], [7.656, 5.206, 12.154], [5.609, 6.072, 16.973], [2.945, 1.734, 12.752], [2.222, 5.367, 24.457], [3.979, 3.246, 20.353], [9.228, 6.812, 22.926], [0.738, 1.98, 18.674], [4.054, 7.284, 18.734], [10.992, 8.509, 20.324], [5.017, 2.968, 14.91], [2.196, 1.823, 20.809], [7.471, 2.976, 22.451], [11.016, 3.286, 20.312], [2.216, 2.923, 24.394], [7.199, 7.335, 18.808], [3.971, 4.219, 24.033], [2.239, 9.638, 20.646], [7.472, 4.226, 24.037], [11.196, 4.498, 18.563], [5.726, 10.617, 24.453], [5.692, 5.82, 19.155], [10.969, 8.219, 22.436], [3.986, 8.511, 20.356], [9.26, 4.313, 20.436], [3.89, 9.892, 18.669], [9.283, 0.569, 19.041], [5.658, 0.63, 18.962], [7.476, 10.946, 22.64], [9.228, 10.624, 24.451], [7.423, 3.285, 20.331], [3.976, 5.69, 22.641], [5.68, 4.362, 20.663], [7.492, 8.588, 20.336], [10.972, 10.945, 22.63], [7.299, 4.665, 18.805], [3.97, 2.969, 22.445], [11.038, 9.978, 18.74], [5.726, 1.56, 22.931], [10.975, 9.472, 24.019], [2.223, 1.557, 22.918], [10.964, 2.973, 22.439], [9.263, 1.45, 17.143], [2.018, 3.268, 15.897], [9.27, 7.142, 20.724], [9.224, 2.931, 24.403], [5.726, 6.808, 22.93], [5.739, 1.819, 20.743], [3.977, 9.471, 24.023], [7.486, 8.224, 22.444], [3.979, 8.217, 22.441], [3.977, 10.942, 22.633], [5.72, 5.369, 24.461], [3.907, 1.899, 18.846], [7.22, 2.11, 18.668], [2.225, 8.176, 24.389], [7.541, 10.062, 18.827], [10.716, 2.972, 16.873], [2.282, 11.072, 19.226], [9.235, 8.18, 24.402], [7.474, 5.696, 22.648], [3.978, 4.658, 18.783], [9.223, 1.564, 22.925], [2.224, 6.803, 22.922], [2.278, 5.8, 19.042], [5.718, 2.926, 24.407], [9.23, 1.822, 20.64], [5.73, 8.177, 24.4], [9.225, 5.374, 24.458], [10.974, 5.69, 22.637], [5.642, 7.087, 20.821], [7.48, 9.474, 24.029], [10.971, 4.22, 24.029], [2.226, 10.617, 24.444], [10.244, 2.47, 14.941], [1.059, 7.612, 16.498], [5.689, 9.632, 20.448], [5.872, 6.731, 13.644], [5.875, 0.727, 16.854], [6.384, 0.812, 13.328], [4.495, 1.084, 14.349], [2.278, 6.025, 16.943], [3.918, 4.578, 16.03], [1.098, 3.554, 13.889], [10.71, 5.348, 14.782], [9.11, 5.875, 18.834], [5.462, 8.122, 17.04], [2.222, 4.371, 20.595], [9.222, 4.332, 16.729], [0.814, 7.368, 18.621], [2.248, 7.068, 20.733], [7.313, 2.217, 16.491], [1.779, 6.169, 11.52], [9.298, 9.62, 20.55]]}, "run_times": ["melt and quench of 2 cells with the learned potential PET-MAD, 64 runs (164 atoms): 2,056 to 6,137 s each on 4 vCPUs (AMD EPYC, Intel Xeon).", "r²SCAN relaxation, 128 runs (164 atoms): 102 to 1,683 s each on 16 vCPUs (AMD EPYC, Intel Xeon).", "HSE06 single point, 4 runs (164 atoms): 392 to 1,036 s each on 16 vCPUs (AMD EPYC, Intel Xeon)."]}